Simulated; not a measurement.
{"formula": "NaTaN2", "space_group": "R-3m", "property": "elastic stiffness", "method": {"name": "r²SCAN, from the stresses under strains of about 1% with the atoms relaxed, at 0 K", "program": "dft", "known_error": "In our tests of r²SCAN on semiconductors and insulators without moments, the bulk modulus was typically 6% from the measured one (167 crystals), and the shear modulus 4%, mostly too high (57)."}, "notes": ["The constants are the independent ones, in Voigt's notation, with x along a and y in the plane of a and b.", "The first three moduli are a polycrystal's, as Hill's means of Reuss's and Voigt's bounds, and they give the sound speeds and the Debye temperature. The hydrostatic bulk modulus is a single crystal's, in the limit of zero pressure. The minimum conductivity is Cahill's estimate of what vibrations alone would carry in the same solid fully disordered, at high temperature, and isn't the crystal's.", "An elastically stable crystal can still have unstable vibrations.", "The values leave out spin–orbit coupling.", "The remaining notes are on the crystal's structure and ground state.", "The gap in r²SCAN is typically 20 to 30% too narrow, by our tests."], "caution": "The crystal's structure or ground state is in some doubt; see the notes after the results.", "values": {"bulk_modulus_GPa": 148, "shear_modulus_GPa": 107, "young_modulus_GPa": 258, "poisson_ratio": 0.21, "elastically_stable": true, "elastic_constants_GPa": {"C11": 448, "C12": 87.9, "C13": 37.8, "C33": 210, "C44": 57.7, "C14": 1.9}, "density_g_per_cm3": 8.1, "hydrostatic_bulk_modulus_GPa": 136, "bulk_modulus_bounds_GPa": [136, 159], "shear_modulus_bounds_GPa": [91.7, 122], "universal_anisotropy_index": 1.8, "bulk_over_shear_modulus": 1.38, "young_moduli_along_x_y_z_GPa": [426, 426, 204], "linear_compressibilities_along_x_y_z_per_TPa": [1.57, 1.57, 4.2], "longitudinal_sound_speed_km_per_s": 5.98, "transverse_sound_speed_km_per_s": 3.63, "mean_sound_speed_km_per_s": 4.01, "debye_temperature_K": 523, "minimum_lattice_thermal_conductivity_W_per_m_K": 1.4}, "structure": {"cell": {"a": 3.121, "c": 16.905}, "sites": [["Na", "3a", 0, 0, 0], ["Ta", "3b", 0, 0, 0.5], ["N", "6c", 0, 0, 0.231]], "relaxed_in": "r²SCAN", "starting_structure": "a calculated one from the Materials Project"}, "ground_state": {"method": "r²SCAN", "program": "dft", "energy_above_hull_meV_per_atom": 0, "magnetic_order": "none"}, "notes_on_the_results": {"notes": ["The remaining notes are on the crystal's structure and ground state.", "Learned potentials relaxed some other structures of this formula and put them higher, and DFT didn't calculate them, so one may still be lower."]}, "run_times": {"this_property": ["r²SCAN relaxation in a fixed cell for the elastic constants, 5 runs (4 atoms, 400 k-points): from 4 s (1 step) to 13 s (3 steps) on 4 vCPUs, summing to 38 s."]}}